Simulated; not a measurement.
{"formula": "TiV2B6", "space_group": "P6/mmm", "property": "electric field gradients and quadrupole couplings", "method": {"name": "r²SCAN", "program": "dft", "known_error": "In our tests on 74 crystals, 83 quadrupole couplings of various elements lay typically 10% from the measured ones, and within 25% four times in five, though small ones can be far off."}, "notes": ["The gradients are for atoms at rest. Vzz is the tensor's principal value of largest size. A coupling is the size of eQVzz/h, for the isotope's tabulated quadrupole moment Q (Stone, IAEA, INDC(NDS)-0833, 2021)."], "caution": "Some of these results are doubtful; see the notes after them.", "values": {"sites": {"Ti": {"Vzz_1e21_V_per_m2": 0.89, "asymmetry": 0.0, "isotope": "49Ti", "quadrupole_coupling_size_MHz": 5.29, "highest_NQR_line_MHz": 1.13}, "V": {"Vzz_1e21_V_per_m2": 2.33, "asymmetry": 0.0, "isotope": "51V", "quadrupole_coupling_size_MHz": 2.94, "highest_NQR_line_MHz": 0.629}, "B": {"Vzz_1e21_V_per_m2": 0.3, "asymmetry": 0.85, "Vzz_axis": "along c", "isotope": "11B", "quadrupole_coupling_size_MHz": 0.291, "highest_NQR_line_MHz": 0.162}}}, "structure": {"cell": {"a": 5.194, "c": 3.079}, "sites": [["Ti", "1a", 0, 0, 0], ["V", "2c", "1/3", "2/3", 0], ["B", "6k", 0.335, 0, 0.5]], "relaxed_in": "r²SCAN", "starting_structure": "a calculated one from the Alexandria database"}, "ground_state": {"method": "r²SCAN", "program": "dft", "energy_above_hull_meV_per_atom": 6, "magnetic_order": "none"}, "notes_on_the_results": {"notes": ["By Löwdin's projections, B's p orbital along the axis of Vzz holds 0.92 electrons, and the two across it 0.87 each on average. These counts move charge from anions to cations, so they compare only between sites with like neighbours, and to about 0.03 electron. In our tests an imbalance of under 0.2 electron followed the gradient poorly.", "At Ti and V, a coarser mesh of k-points may change the gradient by up to a quarter, or by 0.04 × 10²¹ V/m² where it is small.", "Where the asymmetry is near 1, Vzz's sign and axis say little."]}, "run_times": {"this_property": ["r²SCAN single point with electric field gradients (9 atoms, 6,656 k-points): 9 s on 16 vCPUs (AMD EPYC).", "r²SCAN single point with electric field gradients (9 atoms, 3,024 k-points): 12 s on 4 vCPUs (AMD EPYC).", "r²SCAN single point (9 atoms, 1,600 k-points): 11 s on 4 vCPUs (AMD EPYC).", "Together these used 3.9 vCPU-minutes."]}}